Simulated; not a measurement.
{"formula": "BaPdWO6", "space_group": "P312", "property": "large polarons", "method": {"name": "r²SCAN, by Fröhlich's model and Feynman's solution of it, from the band masses, the Born charges and the vibrations at Γ", "program": "dft", "known_error": "In our tests on six simple semiconductors and halides, the electrons' coupling lay within 20% of the value that follows from measurements in five (listed by Devreese, arXiv:cond-mat/0004497) and was half of it in CuCl (whose measured phonon we took from memory), and holes, edges of d or f bands and compounds of Pb, Bi or Po weren't tested."}, "notes": ["Spin–orbit coupling is left out. Where an edge is made of the levels of W, other than s levels, it can change that carrier's mass severalfold, and the other values change with the mass.", "Masses are in electron masses, at the polar phonons' energy from each band edge, and α is the Fröhlich coupling. The model leaves out short-range forces, which can trap a carrier whatever its α.", "Here k is in the reciprocal vectors of the cell that is given.", "The remaining notes are on the crystal's structure and ground state.", "In our tests on compounds of Rh, Ir, Pd, Pt or Au with oxygen or a halogen, the gap in r²SCAN was typically 30 to 50% narrower than HSE06's, which may itself be too wide."], "structure": {"cell": {"a": 5.256, "c": 5.719}, "sites": [["Ba", "1a", 0, 0, 0], ["Pd", "1d", "1/3", "2/3", 0.5], ["W", "1f", "2/3", "1/3", 0.5], ["O", "6l", 0.3895, 0.0112, 0.6897]], "relaxed_in": "r²SCAN", "starting_structure": "a calculated one from the Alexandria database"}, "values": {"electron_frohlich_coupling": 5.13, "electron_polaron_binding_meV": 238, "electron_polaron_mass_m_e": null, "hole_frohlich_coupling": 3.46, "hole_polaron_binding_meV": 160, "hole_polaron_mass_m_e": 3.5, "mean_longitudinal_polar_phonon_meV": 45}, "ground_state": {"method": "r²SCAN", "program": "dft", "energy_above_hull_meV_per_atom": 79, "magnetic_order": "none"}, "notes_on_the_results": {"notes": ["ε∞ is 5.07 and ε₀ is 16.1, and 1/ε∞ − 1/ε₀, as a mean over directions, is 0.140. The longitudinal polar modes that screen most lie between 13 and 85 meV. One mean stands for them only roughly.", "Electrons, at a point near k = (0.67, −0.33, 0.4): the conductivity mass is 2.9, and α uses ⟨√m⟩² = 3.3. Summed over the polar modes, α is 5.13, and with a mean phonon of 43 meV the length √(ħ/2mω) is 5.2 Å. The polaron is bound by 238 meV, and its mass is 13. With the band's anisotropy, the coupling adds to the polaron's mass, to first order, as α = 5.56 would in a round band. By direction and band, the masses run from about 2.1 to 15 or more, so one mass stands for them only roughly. The polaron's mass counts as no value, since at so strong a coupling it rises steeply with any error in α, and the carrier may trap itself.", "Holes, at K: the conductivity mass is 1.6, and α uses ⟨√m⟩² = 1.6. Summed over the polar modes, α is 3.46, and with a mean phonon of 44 meV the length √(ħ/2mω) is 7.3 Å. The polaron is bound by 160 meV, and its mass is 3.5.", "Each band within 0.12 eV of an edge is calculated out to 0.4 Å⁻¹ from it, and interpolated smoothly between the calculated directions. The conductivity mass is from the carriers' mean squared speed in those bands, by Boltzmann's weights. Their kT is set to two fifths of the phonons' energy, so that a parabolic band's current would be carried at that energy.", "For the coupling and the range of masses, a band is taken as a parabola in each direction, which understates α and the polaron's mass where it flattens further out. Where it doesn't reach the phonons' energy, the parabola is fitted where it comes nearest to that, and is rough. In the coupling, a split-off band counts by its Boltzmann factor at 300 K, or is left out if it's over 0.04 eV away and flat in some direction. A polaron's mass is the conductivity mass times the factor that Feynman's whole solution gives for the ellipsoid that best fits its band."]}, "run_times": {"this_property": ["r²SCAN DFPT Γ-point phonons, permittivity and Born charges with their ground state (9 atoms, 5×5×5 k-mesh, further k-points of its own for the field's response): 38 s on 16 vCPUs (Intel Xeon).", "r²SCAN single point with band energies, 2 runs (9 atoms, 81 k-points): 8 s (bands at 1 k-point) and 20 s (bands at 71 k-points) on 4 vCPUs (Intel Xeon).", "r²SCAN single point with band energies (9 atoms, 81 k-points, bands at 197 k-points): 13 s on 16 vCPUs (Intel Xeon).", "Together these used 15 vCPU-minutes."]}}